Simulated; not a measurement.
{"formula": "Rh2TeO6", "space_group": "P4_2/mnm", "property": "relaxed structure and formation energy", "method": {"name": "r²SCAN", "program": "dft", "known_error": "On oxides and halides in our tests, it missed measured formation enthalpies by 0.07 eV per atom and volumes by 1% on average. Its competing phases and elements may have used any of our builds. Put on one zero, their energies agreed within 0.13 meV per atom in nine of ten, but about one magnetic run in fifty ended in another state."}, "notes": ["The values with spin–orbit coupling rest on a further run, with no atom moved. All the others leave it out.", "The hull is built from a list of measured and predicted phases of these elements, in the same method. Most of those were relaxed by a learned potential and then loosely by DFT, which in a few left the potential's cell as it was.", "In our tests the cohesive energies of 22 transition metals missed by 0.4 eV per atom on average, and a compound carries its elements' errors in proportion.", "A label such as O1 counts that element's sites, in the structure's order.", "The formation energy is relative to fcc Rh, trigonal Te and O₂ molecules.", "Our list of phases has no other structure of this formula, so none was compared.", "The relaxed crystal is itself among the listed phases, one from the Materials Project.", "Its two gaps alone don't show whether spin–orbit coupling has inverted the bands."], "caution": "Some of these results are doubtful; see the notes after them.", "values": {"formation_energy_eV_per_atom": -0.986, "energy_above_hull_meV_per_atom": 4, "cohesive_energy_eV_per_atom": 4.34, "band_gap_eV": 0.08, "gap_is_direct": false, "least_direct_gap_eV": 0.27, "density_g_per_cm3": 7.27, "volume_Å3_per_atom": 10.89, "magnetic_order": "none", "formation_energy_with_spin_orbit_eV_per_atom": -0.982, "band_gap_with_spin_orbit_eV": 0.11, "least_direct_gap_with_spin_orbit_eV": 0.3, "dimensions_of_bonding": 3, "is_polar": false, "nearest_neighbours_Å": {"Te–O": 1.96, "Rh–O": 2.01}, "neighbours": {"Rh": "6 O (4 at 2.01 and 2 at 2.02 Å) [RhO₆ octahedron, angles 76 to 103°]", "Te": "6 O at 1.96 Å [TeO₆ octahedron, angles 78 to 102°]", "O1": "1 Te at 1.96 Å and 2 Rh at 2.02 Å", "O2": "1 Te at 1.96 Å and 2 Rh at 2.01 Å"}, "shortest_distances_of_other_pairs_Å": {"Rh–Rh": 3.11}, "lowest_mixture_of_other_formulas": [{"formula": "RhO2", "space_group": "P4_2/mnm", "share_of_atoms": 0.667, "formation_energy_eV_per_atom": -0.956, "structure_is_from": "the Materials Project"}, {"formula": "TeO2", "space_group": "P4_32_12", "share_of_atoms": 0.333, "formation_energy_eV_per_atom": -1.056, "structure_is_from": "the Materials Project"}], "energy_above_that_mixture_meV_per_atom": 4}, "structure": {"cell": {"a": 4.585, "c": 9.327}, "sites": [["Rh", "4e", 0, 0, 0.3331], ["Te", "2a", 0, 0, 0], ["O", "4f", 0.3017, 0.3017, 0], ["O", "8j", 0.3094, 0.3094, 0.3373]], "relaxed_in": "r²SCAN", "before_relaxation": {"source": "a calculated one from the Materials Project", "space_group": "P4_2/mnm", "cell": {"a": 4.681, "c": 9.553}, "sites": [["Rh", "4e", 0, 0, 0.3325], ["Te", "2a", 0, 0, 0], ["O", "4f", 0.3097, 0.3097, 0], ["O", "8j", 0.3052, 0.3052, 0.3327]]}}, "notes_on_the_results": {"notes": ["A learned potential took the relaxation's first steps, and DFT finished it. Its relaxation looked for no distortion of lower symmetry, except any that an order of spins or orbitals brings. A separate calculation of its harmonic phonons, in the same method, gave an imaginary mode. That may mean that the crystal would distort at 0 K, but in a metal or a magnet it can also be only an error of that calculation. These values are for the structure as given.", "With a gap as narrow as this crystal's, r²SCAN can put the wrong valley lowest, as it does in Ge.", "Through its 6 O, Rh shares edges with 1 Rh and 1 Te, and corners with 4 Rh (Rh–O–Rh 127°) and 4 Te. Through its 6 O, Te shares edges with 2 Rh, and corners with 8 Rh.", "No moments survive from a start with parallel spins.", "The band gap is indirect, from a point near k = (0.19, 0.19, 0) to M. The least direct gap lies at a point near k = (0.28, 0.28, 0). Here k is in the reciprocal axes of the conventional cell.", "In r²SCAN, a gap as narrow as this crystal's is often half the real one, or less."]}, "run_times": {"relaxation_and_ground_state": ["The learned potential PET-MAD, first guess at the structure, which DFT may not use (18 atoms): 21 s on 4 vCPUs (Intel Xeon).", "r²SCAN single point, 6 runs (18 atoms): from 8 s (64 k-points, light settings) to 19 s (256 k-points) on 4 vCPUs (AMD EPYC), summing to 73 s.", "r²SCAN relaxation (18 atoms, 192 k-points, 6 steps): 11 s on 16 vCPUs (AMD EPYC).", "r²SCAN single point with band energies (18 atoms, 128 k-points, bands at 72 k-points): 9 s on 16 vCPUs (AMD EPYC).", "r²SCAN single point with band energies (18 atoms, 128 k-points, bands at 17 k-points): 12 s on 4 vCPUs (AMD EPYC).", "r²SCAN+SOC single point with band energies, 2 runs (18 atoms, 64 k-points): 12 s (bands at 13 k-points) and 15 s (with a search for the band edges over many further k-points) on 16 vCPUs (AMD EPYC).", "Together these used 20 vCPU-minutes."]}}